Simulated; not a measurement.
{"formula": "BaAsF", "space_group": "C2/m", "property": "orbital make-up of the electronic states", "method": {"name": "r²SCAN+rVV10, with Löwdin's projections of the states", "program": "our DFT code", "known_error": "In our tests on 61 crystals, our DFT code and VASP agreed within 0.05 eV on a centre and 1 point on a share nine times in ten, but another choice of orbitals often changes a share by 10 to 60% of itself, and typically moves a centre by 0.1 eV, or by 0.3 for an early metal's d and 0.7 for a metal's p."}, "notes": ["Our DFT code projects the states on free atoms' orbitals, made orthogonal by Löwdin's method, and our own script averages over energy, so counts and shares are approximate.", "A shell's centre is the mean energy of the middle 80% of its filled states, over all its element's atoms, and its marks are the means around their 10% and 90% points. Its count includes its share of the bonds, so a formally empty shell has one too.", "What a shell has below the lowest energy that is counted, as in the 2s bands of N, O and F, is left out, so its count can be short.", "Energies are from the Fermi level, and states are counted down to −12 eV, or −17 for Ba 5p and As 4s. A shell may have gaps between its marks, so its centre is a mean and needn't be a level. Weight in a distant band can pull a mark far out, and the centre too.", "Densities of states are of both spins, and are converged to about 5%, except beside narrow peaks and in dips. Those at the Fermi level are averaged over about 0.1 eV, so beside a steep edge they take in its tail.", "The rest of the states lies in shells that aren't named, such as most elements' outer s, or in no orbital, as between the atoms. Most metals' empty p shells aren't projected on, so their neighbours' counts and shares take in part of that weight.", "The empty d shell of Ba is projected on for the shares, and not for the counts.", "The d shell of Ba is wide enough to take in part of the neighbours' states, so its weight at the Fermi level can be too high.", "These states are calculated without spin–orbit coupling, which would split Ba 5p."], "caution": "The crystal's structure or ground state is in some doubt; see the notes after the results.", "structure": {"cell": {"a": 7.677, "b": 4.525, "c": 8.737, "beta": 106.43}, "sites": [["Ba", "4i", 0.0987, 0, 0.2883], ["As", "4i", 0.3507, 0, 0.0273], ["F", "4i", 0.2, 0, 0.5995]], "relaxed_in": "r²SCAN+rVV10", "starting_structure": "a calculated one from the Alexandria database"}, "values": {"filled_shells": {"Ba 5p": {"electrons_per_atom": 6.0, "centre_eV": -13.99, "lower_mark_eV": -14.3, "upper_mark_eV": -13.1}, "As 4s": {"electrons_per_atom": 1.8, "centre_eV": -10.81, "lower_mark_eV": -13.7, "upper_mark_eV": -4.5}, "As 4p": {"electrons_per_atom": 3.6, "centre_eV": -3.08, "lower_mark_eV": -6.2, "upper_mark_eV": -0.9}, "F 2p": {"electrons_per_atom": 5.7, "centre_eV": -6.31, "lower_mark_eV": -6.6, "upper_mark_eV": -6.0}}, "states_at_the_fermi_level_per_eV_per_atom": 0.11, "mean_states_per_eV_per_atom_in_ranges_from_the_fermi_level": {"−1.5 to 0 eV": 0.21, "−0.3 to 0 eV": 0.11, "0 to 0.3 eV": 0.1, "0 to 1.5 eV": 0.21}, "shares_at_the_fermi_level_percent": {"As 4p": 65, "Ba 5d": 16, "As 4s": 8, "F 2p": 1, "the rest": 11}, "states_at_the_fermi_level_per_eV_per_atom_of_its_element": {"Ba 5d": 0.051, "As 4s": 0.024, "As 4p": 0.21, "F 2p": 0.003}}, "ground_state": {"method": "r²SCAN+rVV10", "program": "our DFT code", "energy_above_hull_meV_per_atom": 118, "magnetic_order": "none"}, "notes_on_the_results": {"notes": ["Within 1.5 eV of the Fermi level the density of states, per eV and atom and averaged over about 0.1 eV, is highest (0.77) at the upper end of that range. Within 1.5 eV of the Fermi level it is lowest (0.097) at −0.30 eV.", "The remaining notes are on the crystal's structure and ground state.", "The crystal lies 118 meV per atom above another structure of this formula, one from Alexandria in space group Cmcm."]}, "run_times": {"this_property": ["Our DFT code, r²SCAN+rVV10 single point with density of states, 2 runs (6 atoms, 405 k-points, 2,312-point k-mesh for the density of states): 29 to 46 s each on 16 vCPUs (Intel Xeon).", "Of these, the runs added for the analysis of the shells (methods run: r²SCAN+rVV10) used 12 vCPU-minutes.", "Of these, the runs added for the analysis of the Fermi level (methods run: r²SCAN+rVV10) used 7.7 vCPU-minutes.", "A calculation may also rest on runs that weren't added for it."]}}